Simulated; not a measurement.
{"series": "dissociative adsorption, as the site changes (reaction: SiH₄(g) → SiH₃* + H*; crystal: 4H-SiC; face: (000-1) with bilayer steps; cover of the other sites: H)", "what_changes": "the site", "about": "These values are gathered from the members' own records, and the series may have further members that aren't given here. A pair of members is compared in the methods that have both. The methods disagree on it if two put it in opposite orders, each by more than any stated margin, and it's otherwise too close to tell if one is within that margin. Signs are counted likewise. A percentage is null where the mean size is within the margin. Agreement between methods doesn't show that they're right.", "quantities": [{"quantity": "the barrier from the lowest earlier minimum on the surface to the saddle, in eV", "methods_and_checks": ["Plane-wave PAW DFT on slabs in the DFT code, with no zero-point terms. A learned potential proposed the structures, r²SCAN+rVV10 converged them, and any other method is a single point on those. This sort of step missed our check against measurements. Against 3 measured activation energies of hydrides' and HCl's sticking on Si(001) and Ge(001), with zero-point terms added and the lowest of our mechanisms for each, r²SCAN+rVV10 was off by 0.33 eV on average (98% of their mean size), and too low in each. On the same structures the error was 0.26 eV (77%) in HSE06-D3(BJ), 0.21 eV (62%) in rev-vdW-DF2, 0.19 eV (57%) in RPBE. An apparent activation energy of sticking is only a rough measure of the saddle's energy from the gas. RPBE has no dispersion term, so can put a state that dispersion binds, as it does a large adsorbed molecule, far too high. The methods' agreement is therefore also counted without it."], "members": [{"member": "at an atom of a step's edge and a top atom bonded to it (bare Si and bare C)", "r²SCAN+rVV10": 0.17, "HSE06-D3(BJ)": 0.12, "rev-vdW-DF2": 0.22, "RPBE": 0.19, "ωB97M-V": 0.2}, {"member": "at an atom of a step's edge and the lower terrace's nearest (bare Si and bare C)", "note": "No path was found."}, {"member": "at two neighbouring atoms of a step's edge (bare Si and bare Si)", "note": "Its own record lists a doubt.", "r²SCAN+rVV10": 0.04, "HSE06-D3(BJ)": 0.0, "rev-vdW-DF2": -0.07, "RPBE": 0.1, "ωB97M-V": 0.1}], "agreement": {"margin": 0.03, "all methods but RPBE": {"on_each_member's_sign": {"agree": 1, "disagree": 1}, "on_each_pair's_order": {"agree": 1, "disagree": 0}}, "all methods": {"on_each_member's_sign": {"agree": 1, "disagree": 1}, "on_each_pair's_order": {"agree": 1, "disagree": 0}}, "HSE06-D3(BJ) against r²SCAN+rVV10": {"on_each_member's_sign": {"agree": 1, "disagree": 0, "too_close_to_tell": 1}, "on_each_pair's_order": {"agree": 1, "disagree": 0}, "mean_difference": -0.045, "mean_absolute_difference_as_percent_of_the_mean_size": 42.9, "mean_absolute_difference_in_changes_between_members_as_percent_of_their_mean_size": 7.7}, "rev-vdW-DF2 against r²SCAN+rVV10": {"on_each_member's_sign": {"agree": 1, "disagree": 1}, "on_each_pair's_order": {"agree": 1, "disagree": 0}, "mean_difference": -0.03, "mean_absolute_difference_as_percent_of_the_mean_size": 76.2, "mean_absolute_difference_in_changes_between_members_as_percent_of_their_mean_size": 123.1}, "ωB97M-V against r²SCAN+rVV10": {"on_each_member's_sign": {"agree": 2, "disagree": 0}, "on_each_pair's_order": {"agree": 1, "disagree": 0}, "mean_difference": 0.045, "mean_absolute_difference_as_percent_of_the_mean_size": 42.9, "mean_absolute_difference_in_changes_between_members_as_percent_of_their_mean_size": 23.1}, "RPBE against r²SCAN+rVV10": {"on_each_member's_sign": {"agree": 2, "disagree": 0}, "on_each_pair's_order": {"agree": 1, "disagree": 0}, "mean_difference": 0.04, "mean_absolute_difference_as_percent_of_the_mean_size": 38.1, "mean_absolute_difference_in_changes_between_members_as_percent_of_their_mean_size": 30.8}}}, {"quantity": "the largest rise on the whole way from the reactants to the products, any desorption included, in eV", "methods_and_checks": ["Plane-wave PAW DFT on slabs in the DFT code, with no zero-point terms. A learned potential proposed the structures, r²SCAN+rVV10 converged them, and any other method is a single point on those. This sort of step missed our check against measurements. Against 3 measured activation energies of hydrides' and HCl's sticking on Si(001) and Ge(001), with zero-point terms added and the lowest of our mechanisms for each, r²SCAN+rVV10 was off by 0.33 eV on average (98% of their mean size), and too low in each. On the same structures the error was 0.26 eV (77%) in HSE06-D3(BJ), 0.21 eV (62%) in rev-vdW-DF2, 0.19 eV (57%) in RPBE. An apparent activation energy of sticking is only a rough measure of the saddle's energy from the gas. RPBE has no dispersion term, so can put a state that dispersion binds, as it does a large adsorbed molecule, far too high. The methods' agreement is therefore also counted without it."], "members": [{"member": "at an atom of a step's edge and a top atom bonded to it (bare Si and bare C)", "r²SCAN+rVV10": 0.17, "HSE06-D3(BJ)": 0.12, "rev-vdW-DF2": 0.22, "RPBE": 0.37, "ωB97M-V": 0.2}, {"member": "at an atom of a step's edge and the lower terrace's nearest (bare Si and bare C)", "note": "No path was found."}, {"member": "at two neighbouring atoms of a step's edge (bare Si and bare Si)", "note": "Its own record lists a doubt.", "r²SCAN+rVV10": 0.04, "HSE06-D3(BJ)": 0.0, "rev-vdW-DF2": 0.0, "RPBE": 0.18, "ωB97M-V": 0.1}], "agreement": {"margin": 0.03, "all methods but RPBE": {"on_each_member's_sign": {"agree": 1, "disagree": 0, "too_close_to_tell": 1}, "on_each_pair's_order": {"agree": 1, "disagree": 0}}, "all methods": {"on_each_member's_sign": {"agree": 1, "disagree": 0, "too_close_to_tell": 1}, "on_each_pair's_order": {"agree": 1, "disagree": 0}}, "HSE06-D3(BJ) against r²SCAN+rVV10": {"on_each_member's_sign": {"agree": 1, "disagree": 0, "too_close_to_tell": 1}, "on_each_pair's_order": {"agree": 1, "disagree": 0}, "mean_difference": -0.045, "mean_absolute_difference_as_percent_of_the_mean_size": 42.9, "mean_absolute_difference_in_changes_between_members_as_percent_of_their_mean_size": 7.7}, "rev-vdW-DF2 against r²SCAN+rVV10": {"on_each_member's_sign": {"agree": 1, "disagree": 0, "too_close_to_tell": 1}, "on_each_pair's_order": {"agree": 1, "disagree": 0}, "mean_difference": 0.005, "mean_absolute_difference_as_percent_of_the_mean_size": 42.9, "mean_absolute_difference_in_changes_between_members_as_percent_of_their_mean_size": 69.2}, "ωB97M-V against r²SCAN+rVV10": {"on_each_member's_sign": {"agree": 2, "disagree": 0}, "on_each_pair's_order": {"agree": 1, "disagree": 0}, "mean_difference": 0.045, "mean_absolute_difference_as_percent_of_the_mean_size": 42.9, "mean_absolute_difference_in_changes_between_members_as_percent_of_their_mean_size": 23.1}, "RPBE against r²SCAN+rVV10": {"on_each_member's_sign": {"agree": 2, "disagree": 0}, "on_each_pair's_order": {"agree": 1, "disagree": 0}, "mean_difference": 0.17, "mean_absolute_difference_as_percent_of_the_mean_size": 161.9, "mean_absolute_difference_in_changes_between_members_as_percent_of_their_mean_size": 46.2}}}, {"quantity": "the saddle's energy from the gas, in eV", "methods_and_checks": ["Plane-wave PAW DFT on slabs in the DFT code, with no zero-point terms. A learned potential proposed the structures, r²SCAN+rVV10 converged them, and any other method is a single point on those. This sort of step missed our check against measurements. Against 3 measured activation energies of hydrides' and HCl's sticking on Si(001) and Ge(001), with zero-point terms added and the lowest of our mechanisms for each, r²SCAN+rVV10 was off by 0.33 eV on average (98% of their mean size), and too low in each. On the same structures the error was 0.26 eV (77%) in HSE06-D3(BJ), 0.21 eV (62%) in rev-vdW-DF2, 0.19 eV (57%) in RPBE. An apparent activation energy of sticking is only a rough measure of the saddle's energy from the gas. RPBE has no dispersion term, so can put a state that dispersion binds, as it does a large adsorbed molecule, far too high. The methods' agreement is therefore also counted without it."], "members": [{"member": "at an atom of a step's edge and a top atom bonded to it (bare Si and bare C)", "r²SCAN+rVV10": -0.18, "HSE06-D3(BJ)": -0.36, "rev-vdW-DF2": -0.11, "RPBE": 0.37, "ωB97M-V": -0.2}, {"member": "at an atom of a step's edge and the lower terrace's nearest (bare Si and bare C)", "note": "No path was found."}, {"member": "at two neighbouring atoms of a step's edge (bare Si and bare Si)", "note": "Its own record lists a doubt. The program warned of one of its states in RPBE.", "r²SCAN+rVV10": -0.21, "HSE06-D3(BJ)": -0.37, "rev-vdW-DF2": -0.34, "RPBE": 0.18, "ωB97M-V": -0.18}], "agreement": {"margin": 0.03, "all methods but RPBE": {"on_each_member's_sign": {"agree": 2, "disagree": 0}, "on_each_pair's_order": {"agree": 0, "disagree": 0, "too_close_to_tell": 1}}, "all methods": {"on_each_member's_sign": {"agree": 0, "disagree": 2}, "on_each_pair's_order": {"agree": 0, "disagree": 0, "too_close_to_tell": 1}}, "HSE06-D3(BJ) against r²SCAN+rVV10": {"on_each_member's_sign": {"agree": 2, "disagree": 0}, "on_each_pair's_order": {"agree": 0, "disagree": 0, "too_close_to_tell": 1}, "mean_difference": -0.17, "mean_absolute_difference_as_percent_of_the_mean_size": 87.2, "mean_absolute_difference_in_changes_between_members_as_percent_of_their_mean_size": null}, "rev-vdW-DF2 against r²SCAN+rVV10": {"on_each_member's_sign": {"agree": 2, "disagree": 0}, "on_each_pair's_order": {"agree": 0, "disagree": 0, "too_close_to_tell": 1}, "mean_difference": -0.03, "mean_absolute_difference_as_percent_of_the_mean_size": 51.3, "mean_absolute_difference_in_changes_between_members_as_percent_of_their_mean_size": null}, "ωB97M-V against r²SCAN+rVV10": {"on_each_member's_sign": {"agree": 2, "disagree": 0}, "on_each_pair's_order": {"agree": 0, "disagree": 0, "too_close_to_tell": 1}, "mean_difference": 0.005, "mean_absolute_difference_as_percent_of_the_mean_size": 12.8, "mean_absolute_difference_in_changes_between_members_as_percent_of_their_mean_size": null}, "RPBE against r²SCAN+rVV10": {"on_each_member's_sign": {"agree": 0, "disagree": 2}, "on_each_pair's_order": {"agree": 0, "disagree": 0, "too_close_to_tell": 1}, "mean_difference": 0.47, "mean_absolute_difference_as_percent_of_the_mean_size": 241.0, "mean_absolute_difference_in_changes_between_members_as_percent_of_their_mean_size": null}}}, {"quantity": "the adsorption energy, in eV", "methods_and_checks": ["Plane-wave PAW DFT on slabs in the DFT code, with no zero-point terms. A learned potential proposed the structures, r²SCAN+rVV10 converged them, and any other method is a single point on those. This sort of step missed our check against measurements. Against 3 measured activation energies of hydrides' and HCl's sticking on Si(001) and Ge(001), with zero-point terms added and the lowest of our mechanisms for each, r²SCAN+rVV10 was off by 0.33 eV on average (98% of their mean size), and too low in each. On the same structures the error was 0.26 eV (77%) in HSE06-D3(BJ), 0.21 eV (62%) in rev-vdW-DF2, 0.19 eV (57%) in RPBE. An apparent activation energy of sticking is only a rough measure of the saddle's energy from the gas. RPBE has no dispersion term, so can put a state that dispersion binds, as it does a large adsorbed molecule, far too high. The methods' agreement is therefore also counted without it."], "members": [{"member": "at an atom of a step's edge and a top atom bonded to it (bare Si and bare C)", "r²SCAN+rVV10": -0.36, "HSE06-D3(BJ)": -0.48, "rev-vdW-DF2": -0.33, "RPBE": 0.18, "ωB97M-V": -0.4}, {"member": "at an atom of a step's edge and the lower terrace's nearest (bare Si and bare C)", "r²SCAN+rVV10": -0.24, "HSE06-D3(BJ)": -0.36, "rev-vdW-DF2": -0.24, "RPBE": 0.11}, {"member": "at two neighbouring atoms of a step's edge (bare Si and bare Si)", "note": "Its own record lists a doubt. The program warned of one of its states in RPBE.", "r²SCAN+rVV10": -0.25, "HSE06-D3(BJ)": -0.37, "rev-vdW-DF2": -0.27, "RPBE": 0.08, "ωB97M-V": -0.28}], "agreement": {"margin": 0.03, "all methods but RPBE": {"on_each_member's_sign": {"agree": 3, "disagree": 0}, "on_each_pair's_order": {"agree": 2, "disagree": 0, "too_close_to_tell": 1}}, "all methods": {"on_each_member's_sign": {"agree": 0, "disagree": 3}, "on_each_pair's_order": {"agree": 0, "disagree": 2, "too_close_to_tell": 1}}, "HSE06-D3(BJ) against r²SCAN+rVV10": {"on_each_member's_sign": {"agree": 3, "disagree": 0}, "on_each_pair's_order": {"agree": 2, "disagree": 0, "too_close_to_tell": 1}, "mean_difference": -0.12, "mean_absolute_difference_as_percent_of_the_mean_size": 42.4, "mean_absolute_difference_in_changes_between_members_as_percent_of_their_mean_size": 0.0}, "rev-vdW-DF2 against r²SCAN+rVV10": {"on_each_member's_sign": {"agree": 3, "disagree": 0}, "on_each_pair's_order": {"agree": 2, "disagree": 0, "too_close_to_tell": 1}, "mean_difference": 0.00333, "mean_absolute_difference_as_percent_of_the_mean_size": 5.9, "mean_absolute_difference_in_changes_between_members_as_percent_of_their_mean_size": 41.7}, "ωB97M-V against r²SCAN+rVV10": {"on_each_member's_sign": {"agree": 2, "disagree": 0}, "on_each_pair's_order": {"agree": 1, "disagree": 0}, "mean_difference": -0.035, "mean_absolute_difference_as_percent_of_the_mean_size": 11.5, "mean_absolute_difference_in_changes_between_members_as_percent_of_their_mean_size": 9.1}, "RPBE against r²SCAN+rVV10": {"on_each_member's_sign": {"agree": 0, "disagree": 3}, "on_each_pair's_order": {"agree": 0, "disagree": 2, "too_close_to_tell": 1}, "mean_difference": 0.407, "mean_absolute_difference_as_percent_of_the_mean_size": 143.5, "mean_absolute_difference_in_changes_between_members_as_percent_of_their_mean_size": 175.0}}}, {"quantity": "the reaction energy, in eV", "methods_and_checks": ["Plane-wave PAW DFT on slabs in the DFT code, with no zero-point terms. A learned potential proposed the structures, r²SCAN+rVV10 converged them, and any other method is a single point on those. This sort of step missed our check against measurements. Against 3 measured activation energies of hydrides' and HCl's sticking on Si(001) and Ge(001), with zero-point terms added and the lowest of our mechanisms for each, r²SCAN+rVV10 was off by 0.33 eV on average (98% of their mean size), and too low in each. On the same structures the error was 0.26 eV (77%) in HSE06-D3(BJ), 0.21 eV (62%) in rev-vdW-DF2, 0.19 eV (57%) in RPBE. An apparent activation energy of sticking is only a rough measure of the saddle's energy from the gas. RPBE has no dispersion term, so can put a state that dispersion binds, as it does a large adsorbed molecule, far too high. The methods' agreement is therefore also counted without it."], "members": [{"member": "at an atom of a step's edge and a top atom bonded to it (bare Si and bare C)", "r²SCAN+rVV10": -3.11, "HSE06-D3(BJ)": -3.3, "rev-vdW-DF2": -2.94, "RPBE": -2.31, "ωB97M-V": -3.26}, {"member": "at an atom of a step's edge and the lower terrace's nearest (bare Si and bare C)", "r²SCAN+rVV10": -3.38, "HSE06-D3(BJ)": -3.78, "rev-vdW-DF2": -3.35, "RPBE": -2.75}, {"member": "at two neighbouring atoms of a step's edge (bare Si and bare Si)", "note": "Its own record lists a doubt. The program warned of one of its states in RPBE.", "r²SCAN+rVV10": -2.93, "HSE06-D3(BJ)": -3.28, "rev-vdW-DF2": -2.94, "RPBE": -2.3, "ωB97M-V": -3.39}], "agreement": {"margin": 0.03, "all methods but RPBE": {"on_each_member's_sign": {"agree": 3, "disagree": 0}, "on_each_pair's_order": {"agree": 2, "disagree": 1}}, "all methods": {"on_each_member's_sign": {"agree": 3, "disagree": 0}, "on_each_pair's_order": {"agree": 2, "disagree": 1}}, "HSE06-D3(BJ) against r²SCAN+rVV10": {"on_each_member's_sign": {"agree": 3, "disagree": 0}, "on_each_pair's_order": {"agree": 2, "disagree": 0, "too_close_to_tell": 1}, "mean_difference": -0.313, "mean_absolute_difference_as_percent_of_the_mean_size": 10.0, "mean_absolute_difference_in_changes_between_members_as_percent_of_their_mean_size": 46.7}, "rev-vdW-DF2 against r²SCAN+rVV10": {"on_each_member's_sign": {"agree": 3, "disagree": 0}, "on_each_pair's_order": {"agree": 2, "disagree": 0, "too_close_to_tell": 1}, "mean_difference": 0.0633, "mean_absolute_difference_as_percent_of_the_mean_size": 2.2, "mean_absolute_difference_in_changes_between_members_as_percent_of_their_mean_size": 40.0}, "ωB97M-V against r²SCAN+rVV10": {"on_each_member's_sign": {"agree": 2, "disagree": 0}, "on_each_pair's_order": {"agree": 0, "disagree": 1}, "mean_difference": -0.305, "mean_absolute_difference_as_percent_of_the_mean_size": 10.1, "mean_absolute_difference_in_changes_between_members_as_percent_of_their_mean_size": 172.2}, "RPBE against r²SCAN+rVV10": {"on_each_member's_sign": {"agree": 3, "disagree": 0}, "on_each_pair's_order": {"agree": 2, "disagree": 0, "too_close_to_tell": 1}, "mean_difference": 0.687, "mean_absolute_difference_as_percent_of_the_mean_size": 21.9, "mean_absolute_difference_in_changes_between_members_as_percent_of_their_mean_size": 37.8}}}]}